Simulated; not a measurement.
{"formula": "Ba2NiWO6", "space_group": "Fm-3m", "property": "phonon spectrum", "method": {"name": "harmonic phonons by finite displacements in r²SCAN+U", "program": "The DFT code for the forces and phonopy 4.13 for the interpolation, with our own scripts for the force constants and sums", "known_error": "In our tests of r²SCAN on magnetic insulators, mostly with a U, the highest optical frequency at Γ, without any longitudinal shift, was typically 1% from the measured one and at worst 35% (17 crystals), and the entropy, which lacks the spins' part, up to 22% too low (4)."}, "notes": ["The force constants are from frozen waves at 4 distinct wavevectors, on a superlattice that is at least 11 Å across.", "Its magnetic state has less symmetry than its space group, as has any distortion that comes with it, which can split modes, and where it makes two kinds of one named point, the softer is listed.", "The LO–TO splitting is from Born charges and ε∞ found by perturbation theory with PBEsol+U, on the crystal as relaxed in PBEsol+U, with a U of 6.2 eV on Ni and 6.2 eV on W, so the longitudinal modes and the highest frequency are less sure than the rest.", "The sums over the modes are given whether or not the crystal survives to each temperature, and leave out anharmonicity, thermal expansion and the spins' part.", "An instability between the calculated wavevectors could be missed, as could a weak one to a uniform strain.", "The Debye temperature is that of a Debye spectrum with the same mean frequency, and can lie far from the usual one, which rests on the sound waves.", "The dispersion's lines are in the reciprocal axes of the conventional cell, and run from Γ up to the wave that doubles the primitive cell. A point with * is interpolated, which is least sure for the lowest branches, and can make a real mode imaginary. At ζ = 0 the longitudinal modes have their shift for that direction. The moments make some equivalent directions unlike. Each line is only one of those, and its indices don't say which.", "The values leave out spin–orbit coupling.", "The remaining notes are on the crystal's structure and ground state.", "In our tests on oxides of divalent Mn or Ni, the gap in r²SCAN with a U was mostly too narrow, by up to 1.8 eV.", "r²SCAN+U can choose the wrong magnetic order, or give one to a crystal that really has none."], "values": {"has_imaginary_modes": false, "highest_frequency_cm-1": 814, "optical_frequencies_at_gamma_cm-1": [124, 124, 124, 137, 137, 137, 147, 147, 147, 216, 217, 217, 284, 284, 284, 316, 317, 317, 435, 435, 435, 569, 569, 570, 570, 570, 814], "frequencies_at_zone_boundary_cm-1": {"L": [77, 77, 96, 104, 104, 121, 150, 150, 170, 179, 179, 204, 216, 245, 245, 251, 303, 303, 347, 347, 420, 420, 442, 467, 519, 519, 604, 604, 729, 798], "X": [88, 88, 98, 99, 99, 138, 138, 150, 153, 169, 188, 203, 203, 255, 255, 297, 297, 314, 369, 369, 401, 401, 449, 471, 558, 558, 571, 572, 709, 793]}, "dispersion_cm-1": {"(ζ, 0, 0)": {"ζ = 0": [0, 0, 0, 124, 124, 124, 137, 137, 147, 147, 147, 149, 216, 217, 237, 284, 284, 284, 317, 317, 435, 435, 435, 441, 569, 569, 570, 570, 690, 814], "ζ = 1/2*": [66, 66, 103, 110, 110, 111, 138, 138, 158, 162, 186, 186, 204, 232, 232, 291, 292, 299, 333, 333, 425, 425, 446, 453, 561, 566, 566, 572, 708, 807], "ζ = 1": [88, 88, 98, 99, 99, 138, 138, 150, 153, 169, 188, 203, 203, 255, 255, 297, 297, 314, 369, 369, 401, 401, 449, 471, 558, 558, 571, 572, 709, 793]}, "(ζ, ζ, 0)": {"ζ = 0": [0, 0, 0, 124, 124, 124, 137, 137, 147, 147, 147, 149, 216, 217, 237, 284, 284, 284, 317, 317, 435, 435, 435, 441, 569, 569, 570, 570, 690, 814], "ζ = 1/2*": [68, 84, 96, 105, 111, 126, 142, 150, 159, 180, 187, 199, 211, 233, 239, 277, 300, 324, 336, 350, 406, 423, 453, 457, 518, 564, 566, 603, 721, 799], "ζ = 1": [88, 88, 98, 99, 99, 138, 138, 150, 153, 169, 188, 203, 203, 255, 255, 297, 297, 314, 369, 369, 401, 401, 449, 471, 558, 558, 571, 572, 709, 793]}, "(ζ, ζ, ζ)": {"ζ = 0": [0, 0, 0, 124, 124, 124, 137, 137, 147, 147, 147, 149, 216, 217, 237, 284, 284, 284, 317, 317, 435, 435, 435, 441, 569, 569, 570, 570, 690, 814], "ζ = 1/4*": [51, 51, 101, 109, 116, 116, 143, 143, 144, 169, 169, 172, 227, 227, 232, 272, 297, 298, 326, 326, 430, 430, 437, 456, 538, 538, 594, 594, 707, 809], "ζ = 1/2": [77, 77, 96, 104, 104, 121, 150, 150, 170, 179, 179, 204, 216, 245, 245, 251, 303, 303, 347, 347, 420, 420, 442, 467, 519, 519, 604, 604, 729, 798]}}, "density_of_states": {"bin_width_cm-1": 50, "percent_of_modes": [0, 10, 15, 13, 11, 5, 9, 4, 7, 5, 4, 8, 1, 0, 3, 2, 1]}, "mean_frequency_cm-1": 313, "mean_frequency_by_element_cm-1": {"Ba": 114, "Ni": 199, "W": 198, "O": 417}, "debye_temperature_of_the_mean_frequency_K": 600, "widest_gap_cm-1": 86, "branch_groups": [{"branches": 24, "range_cm-1": [0, 471], "kinetic_energy_percent": {"O": 51, "Ba": 25, "Ni": 12, "W": 12}}, {"branches": 4, "range_cm-1": [517, 604], "kinetic_energy_percent": {"O": 97}}, {"branches": 1, "range_cm-1": [690, 729], "kinetic_energy_percent": {"O": 95}}, {"branches": 1, "range_cm-1": [791, 814], "kinetic_energy_percent": {"O": 100}}], "zero_point_energy_meV_per_atom": 58.1, "vibrational_free_energy_meV_per_atom": {"50 K": 58, "100 K": 56, "200 K": 45, "298 K": 25, "600 K": -73, "1000 K": -258}, "vibrational_entropy_J_per_K_mol_atoms": {"50 K": 1.7, "100 K": 6.3, "200 K": 15.4, "298 K": 22.8, "600 K": 38.2, "1000 K": 50.5}, "isochoric_heat_capacity_J_per_K_mol_atoms": {"50 K": 3.9, "100 K": 9.7, "200 K": 16.7, "298 K": 20.1, "600 K": 23.5, "1000 K": 24.4}, "isochoric_specific_heat_at_298_K_J_per_g_K": 0.328, "mean_on_site_force_constant_N_per_m": {"Ba": 121, "Ni": 148, "W": 617, "O": 193}, "rms_displacement_along_one_axis_at_298_K_Å": {"Ba": 0.074, "Ni": 0.067, "W": 0.054, "O": 0.08}, "rms_displacement_along_one_axis_at_0_K_Å": {"Ba": 0.034, "Ni": 0.04, "W": 0.026, "O": 0.056}}, "measured": ["The measured highest Raman-active phonon that isn't an LO mode is 816 cm⁻¹, by Raman scattering (Liegeois-Duyckaerts and Tarte, Spectrochimica Acta Part A, 1974).", "A measured frequency includes anharmonicity, which a harmonic one leaves out, and a mode that the measurement doesn't see can lie higher.", "Measured: highest zone-centre phonon 816 cm⁻¹ (powder, Raman)."], "structure": {"cell": {"a": 8.087}, "sites": [["Ba", "8c", 0.25, 0.25, 0.25], ["Ni", "4a", 0, 0, 0], ["W", "4b", 0.5, 0.5, 0.5], ["O", "24e", 0.2615, 0, 0]], "relaxed_in": "r²SCAN+U (U = 2.4 eV on Ni and 3 eV on W)", "starting_structure": "a measured one from the Crystallography Open Database"}, "ground_state": {"method": "r²SCAN+U", "program": "dft", "energy_above_hull_meV_per_atom": 0, "magnetic_order": "antiferromagnetic"}, "notes_on_the_results": {"notes": ["The optical frequencies at Γ are without the shift of the longitudinal modes, which takes none above the highest.", "The zone's boundary is listed only where a wave doubles the cell. The softest mode there has 60% of its kinetic energy on Ba and 31% on W, and moves the atoms mostly across the wavevector. Ba moves furthest.", "The forces are those of its calculated antiferromagnetic order at 0 K."]}, "run_times": {"this_property": ["r²SCAN+U single point (20 atoms, 32 k-points, spin-polarised): 22 s on 4 vCPUs (AMD EPYC).", "r²SCAN+U single point, 34 runs (spin-polarised): from 12 s (20 atoms, 32 k-points) to 43 s (40 atoms, 16 k-points) on 16 vCPUs (AMD EPYC), summing to 15 min.", "PBEsol+U single point, 2 runs (20 atoms, spin-polarised): 6 s (32 k-points) and 36 s (196 k-points) on 4 vCPUs (Intel Xeon).", "PBEsol+U relaxation (20 atoms, 32 k-points, spin-polarised, 5 steps): 25 s on 4 vCPUs (Intel Xeon Platinum 8259CL).", "PBEsol+U single point with band energies, 3 runs (20 atoms, 196 k-points, spin-polarised): from 47 s (bands at 22 k-points) to 63 s (bands at 47 k-points) on 4 vCPUs (Intel Xeon), summing to 2.7 min.", "PBEsol+U DFPT permittivity and Born charges with their ground state (20 atoms, 32 k-points, 144-point k-mesh for the field's response in a reduced basis, spin-polarised): 2.1 min on 16 vCPUs (AMD EPYC).", "phonopy, phonon spectrum and thermal properties from given force constants (10 atoms): 6 s on 4 vCPUs (AMD EPYC).", "phonopy, phonon density of states from given force constants (10 atoms): 3 s on 4 vCPUs (AMD EPYC).", "phonopy, phonon dispersion from given force constants (10 atoms): 2 s on 4 vCPUs (AMD EPYC).", "Together these used 4.7 vCPU-hours."]}}